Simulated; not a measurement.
{"formula": "La5Ru2Ag", "space_group": "I4/mcm", "property": "Bader charges", "method": {"name": "r²SCAN, with Bader's analysis of the density", "program": "our DFT code", "known_error": "In our tests on over 100 crystals, our DFT code's and VASP's mean charges of an element differed by 0.01 e in the median, and by about 0.3 e at most, in perchlorates, where our DFT code's match a calculation with all the electrons."}, "notes": ["Sites are numbered by element in the order of the structure's list, and are given only where an element's atoms differ by 0.05 e or more.", "A Bader charge is not an oxidation state: in a salt it's usually smaller, and in an alloy it also counts how the atoms share the space.", "Our own script averages the atoms' charges, and gives any maximum of the density on a bond between two like atoms of a non-metal or metalloid to those atoms.", "Electrons between the atoms, as in an electride, count as an atom's unless the density has a maximum there."], "values": {"mean_charges_e": {"La": 1.0, "Ru": -1.73, "Ag": -1.53}, "charges_of_unlike_sites_e": {"La1": 0.96, "La2": 1.01}, "mean_basin_volumes_Å3": {"La": 26.7, "Ru": 27.7, "Ag": 36.6}}, "structure": {"cell": {"a": 7.957, "c": 14.247}, "sites": [["La", "4c", 0, 0, 0], ["La", "16l", 0.1625, 0.6625, 0.1299], ["Ru", "8h", 0.3566, 0.8566, 0], ["Ag", "4a", 0, 0, 0.25]], "relaxed_in": "r²SCAN", "starting_structure": "a calculated one from the Alexandria database"}, "ground_state": {"method": "r²SCAN", "program": "our DFT code", "energy_above_hull_meV_per_atom": 19, "magnetic_order": "none"}, "run_times": {"this_property": ["Our DFT code, r²SCAN single point with Bader charges (16 atoms, 200 k-points): 55 s on 4 vCPUs (AMD EPYC)."]}}